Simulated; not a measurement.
{"formula": "BiScO3", "space_group": "R3m", "property": "electronic permittivity and Born charges", "method": {"name": "HSE06 perturbation theory, with the ions held, on the structure from r²SCAN", "program": "dft", "known_error": "In our tests of HSE06 on 19 crystals without moments, the electronic permittivity was typically 2% from the measured one, and at worst 35% too low."}, "notes": ["The indices and the reflectance, at normal incidence, hold well below the gap and above the vibrations, and the polarisability is by Clausius and Mossotti's relation. A single permittivity is a mean over directions, and the single index and the reflectance follow from the mean electronic permittivity. The principal indices are listed lowest first, and the birefringence is their spread.", "Tensors have x along a and y in the plane of a and b, and a Born tensor is that of the atom at its site's listed position, with a row for each direction of the field.", "The structure's stability wasn't tested in HSE06.", "The values leave out spin–orbit coupling.", "The remaining notes are on the crystal's structure and ground state.", "With spin–orbit coupling a gap in r²SCAN is usually too narrow, so it needn't be nearer the real one than the gap without."], "values": {"electronic_permittivity": 4.48, "refractive_index": 2.12, "principal_refractive_indices": [2.081, 2.134, 2.134], "birefringence": 0.053, "reflectance_below_the_gap": 0.128, "electronic_polarisability_Å3_per_formula_unit": 9.41, "electronic_permittivity_tensor": [[4.55, 0, 0], [0, 4.55, 0], [0, 0, 4.33]], "born_charges_e": [{"site": "Bi", "mean": 3.65, "tensor": [[3.71, 0, 0], [0, 3.71, 0], [0, 0, 3.55]]}, {"site": "Sc", "mean": 3.87, "tensor": [[4.04, 0, 0], [0, 4.04, 0], [0, 0, 3.53]]}, {"site": "O", "mean": -2.51, "tensor": [[-3.01, 0.75, 0.05], [0.75, -2.15, -0.03], [0.21, -0.12, -2.36]]}]}, "structure": {"cell": {"a": 5.847, "c": 7.436}, "sites": [["Bi", "3a", 0, 0, 0], ["Sc", "3a", 0, 0, 0.4091], ["O", "9b", 0.1545, 0.8455, 0.198]], "relaxed_in": "r²SCAN", "starting_structure": "a calculated one from the Open Quantum Materials Database"}, "ground_state": {"method": "r²SCAN", "program": "dft", "energy_above_hull_meV_per_atom": 47, "magnetic_order": "none"}, "notes_on_the_results": {"notes": ["The remaining notes are on the crystal's structure and ground state.", "Another structure of this formula, one from the Materials Project in space group C2/c, lies 22 meV per atom below the crystal.", "Without spin–orbit coupling, a wide gap in r²SCAN of an oxide of Bi is typically within about 10% of the measured edge of absorption."]}, "run_times": {"this_property": ["HSE06 single point (5 atoms, 32 k-points): 4 s on 16 vCPUs (Intel Xeon).", "HSE06 DFPT permittivity and Born charges with their ground state (5 atoms, 32 k-points, further k-points of its own for the field's response): 14 s on 16 vCPUs (Intel Xeon).", "Together these used 4.8 vCPU-minutes."]}}